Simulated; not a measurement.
{"formula": "GaSb", "space_group": "F-43m", "property": "an insulator's onset of absorption, refractive index and limiting solar efficiency", "method": {"name": "an absorption spectrum, starting from the crystal as relaxed in r²SCAN+rVV10", "program": "dft", "settings": {"gap": "own", "wavelength": 589, "thickness": 500}, "run_in": "r²SCAN+rVV10", "by_quantity": ["optical gap: r²SCAN+rVV10 with independent particles and r²SCAN+rVV10's gap, where absorption reaches 1 per μm", "birefringence: r²SCAN+rVV10 with independent particles and r²SCAN+rVV10's gap, at long wavelengths; in size", "electronic permittivity: r²SCAN+rVV10 with independent particles and r²SCAN+rVV10's gap", "refractive index: r²SCAN+rVV10 with independent particles and r²SCAN+rVV10's gap, at long wavelengths"], "in_general": "Direct transitions are summed as independent particles, usually on r²SCAN's bands, and all are moved by one shift, to the chosen method's least direct gap. Excitons, local fields, phonons and spin–orbit coupling are left out. Abbe numbers are typically a quarter too high, and absorption near the edge is often only half the measured. The DFT code gives the shifted dielectric function and the gap's transitions, from few k-points, since it interpolates by k·p theory. Our own scripts work out the absorption, indices, Kane energy and a film's limiting efficiency under NREL's ASTM G173 spectrum."}, "structure": {"cell": {"a": 6.104}, "sites": [["Ga", "4a", 0, 0, 0], ["Sb", "4c", 0.25, 0.25, 0.25]], "relaxed_in": "r²SCAN+rVV10", "starting_structure": "a calculated one from the Materials Project"}, "values": {"photon_energy_at_which_absorption_reaches_1_per_μm_in_eV": 0.75, "height_of_the_onset_of_absorption_above_the_band_gap_in_eV": 0.24, "Kane_energy_of_the_transition_across_the_least_direct_gap_in_eV": 18.6, "spread_of_the_onset_of_absorption_between_polarisations_in_eV": 0, "absorption_coefficient_at_589_nm_in_per_μm": 42.63, "limiting_solar_efficiency_of_a_film_500_nm_thick_in_%": 13.5, "refractive_index_at_589_nm": 4.32, "refractive_index_at_589_nm_if_that_lies_below_the_direct_gap": null, "long-wave_refractive_index_by_independent_particles": 3.92, "electronic_permittivity_by_independent_particles": 15.36, "birefringence_at_589_nm": 0, "birefringence_at_589_nm_if_that_lies_below_the_direct_gap": null, "long-wave_birefringence_by_independent_particles": 0, "Abbe_number": null}, "notes_on_the_results": {"notes": ["Optical spectrum by independent particles, in the DFT code with r²SCAN+rVV10, without excitons, local fields, phonons or spin–orbit coupling. The least direct gap is the same as in r²SCAN+rVV10, 0.51 eV. That is also its band gap.", "The transition across r²SCAN+rVV10's least direct gap, at Γ, is allowed: its Kane energy 2|p|²/m is 18.60 eV, as a mean over polarisations. That is summed over the 3 transitions within about 0.03 eV of the lowest.", "Averaged over polarisations, absorption reaches 1 per μm (10⁴ cm⁻¹) at 0.75 eV, which is 0.24 eV above the band gap of 0.51 eV, and 10 per μm at 1.71 eV. At 589 nm (2.10 eV) it is 43 per μm.", "Up to 8 eV, the mean ε₂ has peaks of 18 at 2.0 eV and 32 at 3.9 eV.", "With the ions held, the mean permittivity is 15.36 in the static limit, for a long-wave index of 3.92. At 589 nm the refractive index is 4.32. That photon's energy lies above the direct gap, so the index there is the real part of a complex one, and can change fast with the wavelength. The index doesn't rise from 656 nm to 486, where it is 5.37 and 3.73, so it has no Abbe number.", "Sunlight (AM1.5G) offers 66.4 mA/cm² above the band gap of 0.51 eV, of which a film 500 nm thick on a mirror, with no reflection at its front, absorbs 58.5. With only the radiative loss of a perfect absorber with that gap, the film's efficiency would be 13.5%."]}, "run_times": {"this_calculation": ["r²SCAN+rVV10 single point with independent-particle optics, 2 runs (2 atoms, 8×8×8 k-mesh): 5 s (1 k-point for the optics, 5 empty bands) and 25 s (11 empty bands) on 4 vCPUs (Intel Xeon)."]}}